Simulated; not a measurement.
{"formula": "PbI2", "space_group": "P3m1", "property": "band gap under pressure", "method": {"name": "r²SCAN+rVV10, from cells of slightly less and more volume with the shape and atoms relaxed, at 0 K", "program": "dft", "known_error": "In our tests of r²SCAN on nine mostly stiff crystals without moments, the gap's dE/d ln V was on average 1.0 eV from the measured one and its dE/dP 7 meV per GPa, though a soft crystal's error per GPa can be many times that."}, "notes": ["Its molecules, chains or layers are only weakly bound to one another, so the modulus, and any slope per GPa, is rough.", "The slopes leave out spin–orbit coupling, which can change them.", "The remaining notes are on the crystal's structure and ground state.", "Without spin–orbit coupling, the gap in r²SCAN+rVV10 of a halide of Tl or Pb is typically about 10% too narrow.", "With spin–orbit coupling a gap in r²SCAN+rVV10 is usually too narrow, so it needn't be nearer the real one than the gap without."], "structure": {"cell": {"a": 4.56, "c": 21.182}, "sites": [["Pb", "1a", 0, 0, 0], ["Pb", "1a", 0, 0, 0.3329], ["Pb", "1b", "1/3", "2/3", 0.6665], ["I", "1a", 0, 0, 0.5776], ["I", "1b", "1/3", "2/3", 0.244], ["I", "1b", "1/3", "2/3", 0.9112], ["I", "1c", "2/3", "1/3", 0.0888], ["I", "1c", "2/3", "1/3", 0.4217], ["I", "1c", "2/3", "1/3", 0.7553]], "relaxed_in": "r²SCAN+rVV10", "starting_structure": "a measured one from the Crystallography Open Database"}, "values": {"gap_slope_with_pressure_meV_per_GPa": -144, "gap_slope_with_log_volume_eV": 2.05, "least_direct_gap_slope_with_log_volume_eV": 2.05, "hydrostatic_bulk_modulus_GPa": 14.2}, "measured": ["Measured on PbI2 (P-3m1): bulk modulus 15.3 GPa.", "Measured on PbI2 (CdI2 type, P-3m1): bulk modulus 15.44 GPa (298 K, adiabatic, Hill average from single-crystal constants, Brillouin scattering).", "Measured on PbI2 (CdI2 type, P-3m1): bulk modulus 15.44 GPa (298 K, adiabatic, Hill average of single-crystal elastic constants, Brillouin scattering).", "Measured on PbI2 (phase not stated): pressure slope of the gap -165 meV/GPa (80 K, shift of n = 1 exciton peak)."], "ground_state": {"method": "r²SCAN+rVV10", "program": "dft", "energy_above_hull_meV_per_atom": 0, "band_gap_eV": 2.59, "band_gap_with_spin_orbit_eV": 1.73, "magnetic_order": "none"}, "notes_on_the_results": {"notes": ["With 2% less and more volume (steps of 0.02 in ln V), and the shape and atoms relaxed, the pressure changes by +0.31 and −0.26 GPa, which is a bulk modulus of 14.2 GPa. Each 1% of volume changes a by 0.26% and c by 0.48%.", "The r²SCAN+rVV10 gap changes by −42 meV when squeezed and by +40 meV when stretched, so dE/d ln V is 2.05 eV and dE/dP is −144.4 meV per GPa.", "The gap stays direct, so the least direct gap has nearly the same slope."]}, "run_times": {"this_property": ["r²SCAN+rVV10 relaxation in a fixed cell, 7 runs (9 atoms, 144 k-points): from 8 s (1 step) to 17 s (4 steps) on 16 vCPUs, summing to 88 s.", "r²SCAN+rVV10 single point with band energies, 3 runs (9 atoms, 36 k-points, bands at 27 k-points): 14 s each on 4 vCPUs (Intel Xeon), summing to 42 s.", "Together these used 26 vCPU-minutes."]}}